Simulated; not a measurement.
{"material": "NbPd₃ on AlN(000-1)", "family": "contacts to nitride semiconductors", "design": {"semiconductor": "AlN", "face": "(000-1)", "contact": "NbPd3"}, "name": "NbPd₃ on AlN(000-1)", "semiconductor": "AlN", "semiconductor_face": "(000-1)", "contact": "NbPd3", "contact_structure": "relaxed from COD 1538101", "contact_space_group": "I4/mmm", "spin": "none, so any magnetic order is left out", "terminating_element": null, "segregated_element": null, "method": "Periodic cells of alternating semiconductor and contact, each with two interfaces and its own orientation of the contact, which takes the strain. The learned potential PET-MAD chose each cell's endings and arrangement. Our DFT code then relaxed all but the semiconductor's middle in r²SCAN (PAW, 480 eV). A barrier joins r²SCAN's Fermi level to the bulk's HSE06 band edges through the electrostatic potential in that middle, with spin–orbit coupling in the valence edge. It is the named face's, and the interface energy is the mean of that face's and the opposite one's. The interface energy is against the bulk semiconductor and the strained contact, whose strain energy is the learned potential's, at the chemical potentials given, which are in the middle of any range that is left free, and against the pure element for any added atoms. That with no reservoir has each cell at the potentials that favour it least, of those that the two crystals allow. A relaxation has settled once its forces are under 0.12 eV/Å and the next step promises under 0.03 eV, or once they are under 0.35 eV/Å and two steps have gained under 0.03 eV.", "check_against_measurements": {"summary": "This method failed its comparison with measurements on such contacts. Against published electron barriers of 13 contacts on GaN and AlN, it was 1.16 eV off (root mean square), though studies of n-type and p-type layers differ by more than that among themselves. Within one study, the difference between two contacts was 1.00 eV off, which is worse than the 0.42 eV of predicting none. AlGaN₂, BN, most compounds and interface energies are unchecked. That comparison came before the search was made to favour stoichiometric faces, and a rerun of most of its cases was still worse than predicting none. The calculated gaps of GaN and AlN are 3.15 and 5.61 eV, against a measured 3.43 (Liu et al., MRS Proceedings) and 6.02 (Physical Review B 82, 075208, 2010). So these values are this method's, and aren't known to be a real contact's.", "properties": {}}, "notes": ["with one cell, the barrier is that of the arrangement found, and another search could give a different one", "on this polar face the barrier is rough, as the potential's slope in the semiconductor's middle is followed in a straight line to the face", "every interface is clean and at 0 K; the search lets the outer 3 to 4 Å of each crystal mix, which for a reactive metal can take up most or all of the contact, as that may be only 11 Å thick", "the search is short and can miss the lowest arrangement, and the barriers have no image lowering or band bending", "the k-mesh is shifted to leave out the zone's centre, so states at a band's very edge aren't sampled; a negative barrier means that the Fermi level lies in the band, and its size is rough", "VASP supplied the band edges' small steps from the k-mesh to the true extrema, and the spin–orbit shift", "in choosing the cells, any more or less N than a stoichiometric face has was priced at whichever end of the semiconductor's range of chemical potentials favours it least", "the search could add or remove outer atoms, so the element that meets the contact needn't be the one that usually ends this face"], "electron_barrier_eV": 2.4, "hole_barrier_eV": 3.21, "hse06_band_gap_eV": 5.61, "interface_energy_J_per_m2": 1.98, "interface_energy_with_no_reservoir_J_per_m2": 1.98, "values_are": "means over the cells", "cells_without_a_result": 0, "barrier_standard_error_eV": 0.27, "barrier_standard_error_is": "from the 0.27 eV by which such a contact's cells usually scatter", "chemical_potentials_against_the_elements_eV": {"Al": -1.63, "N": -1.63, "Nb": -0.89, "Pd": -0.3}, "cells": [{"contact_face": "(001)", "contact_strains_percent": [1.3, -2.5], "area_angstrom2": 75.2, "formula": "Al81N81Nb20Pd60", "electron_barrier_eV": 2.4, "hole_barrier_eV": 3.21, "interface_energy_J_per_m2": 1.98, "rough_electron_barrier_at_the_opposite_face_eV": 3.17, "k_mesh": [6, 2, 1], "largest_force_eV_per_angstrom": 0.046, "relaxation_settled": true, "thickest_mixed_layer_angstrom": 0.0, "contact_atoms": 80, "contact_atoms_over_3.6_angstrom_from_the_semiconductors": 60, "structure_from_the_learned_potential": {"lattice_angstrom": [[4.659, 2.69, 0.0], [-9.318, 10.759, 0.0], [-0.013, 3.484, 38.948]], "species": ["Nb", "Nb", "Nb", "Nb", "Nb", "Pd", "Pd", "Pd", "Pd", "Pd", "Pd", "Pd", "Pd", "Pd", "Pd", "Pd", "Pd", "Pd", "Pd", "Pd", "Al", "Al", "Al", "Al", "Al", "Al", "Al", "Al", "Al", "N", "N", "N", "N", "N", "N", "N", "N", "N", "Al", "Al", "Al", "Al", "Al", "Al", "Al", "Al", "Al", "N", "N", "N", "N", "N", "N", "N", "N", "N", "Al", "Al", "Al", "Al", "Al", "Al", "Al", "Al", "Al", "N", "N", "N", "N", "N", "N", "N", "N", "N", "Al", "Al", "Al", "Al", "Al", "Al", "Al", "Al", "Al", "N", "N", "N", "N", "N", "N", "N", "N", "N", "Al", "Al", "Al", "Al", "Al", "Al", "Al", "Al", "Al", "N", "N", "N", "N", "N", "N", "N", "N", "N", "Al", "Al", "Al", "Al", "Al", "Al", "Al", "Al", "Al", "N", "N", "N", "N", "N", "N", "N", "N", "N", "Al", "Al", "Al", "Al", "Al", "Al", "Al", "Al", "Al", "N", "N", "N", "N", "N", "N", "N", "N", "N", "Al", "Al", "Al", "Al", "Al", "Al", "Al", "Al", "Al", "N", "N", "N", "N", "N", "N", "N", "N", "N", "Al", "Al", "Al", "Al", "Al", "Al", "Al", "Al", "Al", "N", "N", "N", "N", "N", "N", "N", "N", "N", "Nb", "Pd", "Pd", "Pd", "Nb", "Nb", "Nb", "Nb", "Pd", "Pd", "Pd", "Pd", "Pd", "Pd", "Pd", "Pd", "Pd", "Pd", "Pd", "Pd", "Pd", "Pd", "Pd", "Pd", "Pd", "Nb", "Nb", "Nb", "Nb", "Nb", "Pd", "Pd", "Pd", "Pd", "Pd", "Pd", "Pd", "Pd", "Pd", "Pd", "Pd", "Pd", "Pd", "Pd", "Pd", "Nb", "Nb", "Nb", "Nb", "Nb", "Pd", "Pd", "Pd", "Pd", "Pd", "Pd", "Pd", "Pd", "Pd", "Pd"], "cartesian_positions_angstrom": [[-0.022, 5.453, -14.504], [-2.805, 10.282, -14.515], [-6.546, 11.39, -14.512], [-0.928, 1.688, -14.487], [-3.729, 6.549, -14.478], [-1.414, 7.872, -14.48], [1.377, 3.041, -14.478], [-4.198, 12.709, -14.459], [-5.141, 8.97, -14.448], [-2.335, 4.116, -14.413], [3.207, 2.443, -12.52], [-5.666, 7.06, -12.522], [0.433, 7.36, -12.518], [1.884, 4.896, -12.518], [0.85, 1.157, -12.503], [-6.944, 9.577, -12.507], [-3.297, 8.354, -12.492], [-4.57, 10.853, -12.495], [-1.873, 6.022, -12.466], [-0.435, 3.584, -12.466], [-1.538, 8.06, -10.363], [1.551, 2.709, -10.348], [0.013, 5.389, -10.325], [-3.093, 10.756, -10.282], [-4.648, 13.432, -10.276], [-6.21, 10.766, -10.264], [-4.67, 8.082, -10.259], [-3.106, 5.364, -10.236], [-1.562, 2.692, -10.237], [-3.091, 8.962, -9.69], [-1.542, 6.276, -9.689], [1.556, 0.91, -9.686], [0.005, 3.596, -9.686], [3.11, 3.58, -9.684], [-4.662, 6.277, -9.684], [-4.65, 11.648, -9.667], [-6.215, 8.972, -9.661], [1.547, 6.269, -9.649], [-3.098, 8.961, -7.751], [-1.548, 6.278, -7.75], [1.552, 0.906, -7.749], [0.003, 3.591, -7.748], [3.105, 3.58, -7.748], [-4.665, 6.276, -7.748], [-4.657, 11.652, -7.736], [-6.215, 8.968, -7.733], [1.548, 6.272, -7.729], [-4.656, 8.07, -7.186], [-3.106, 5.383, -7.186], [-1.549, 2.686, -7.186], [0.003, 0.0, -7.184], [-1.551, 8.066, -7.177], [1.552, 2.693, -7.178], [-6.216, 10.763, -7.179], [-3.105, 10.753, -7.177], [-0.004, 5.378, -7.172], [-6.213, 10.761, -5.263], [-4.657, 8.069, -5.266], [-3.105, 10.756, -5.262], [-3.105, 5.381, -5.267], [-1.552, 8.069, -5.263], [-1.55, 2.689, -5.266], [-0.002, 5.378, -5.261], [0.001, 0.0, -5.266], [1.554, 2.69, -5.264], [1.552, 0.897, -4.687], [-6.211, 8.966, -4.69], [-4.658, 11.655, -4.689], [-4.658, 6.276, -4.688], [-3.106, 8.964, -4.686], [-3.106, 3.586, -4.691], [-1.554, 6.276, -4.686], [3.106, 3.586, -4.688], [0.0, 3.585, -4.686], [1.553, 0.897, -2.781], [-6.212, 8.966, -2.781], [-4.659, 11.656, -2.781], [-4.659, 6.276, -2.781], [-3.106, 8.966, -2.781], [-3.106, 3.586, -2.781], [-1.553, 6.276, -2.781], [3.106, 3.586, -2.781], [0.0, 3.586, -2.781], [-6.212, 10.759, -2.193], [-4.659, 8.069, -2.193], [-3.106, 10.759, -2.193], [-3.106, 5.38, -2.193], [-1.553, 8.069, -2.193], [-1.553, 2.69, -2.193], [0.0, 5.38, -2.193], [0.0, 0.0, -2.193], [1.553, 2.69, -2.193], [-6.212, 10.759, -0.294], [-4.659, 8.069, -0.294], [-3.106, 10.759, -0.294], [-3.106, 5.38, -0.294], [-1.553, 8.069, -0.294], [-1.553, 2.69, -0.294], [0.0, 5.38, -0.294], [0.0, 0.0, -0.294], [1.553, 2.69, -0.294], [1.553, 0.897, 0.294], [-6.212, 8.966, 0.294], [-4.659, 11.656, 0.294], [-4.659, 6.276, 0.294], [-3.106, 8.966, 0.294], [-3.106, 3.586, 0.294], [-1.553, 6.276, 0.294], [3.106, 3.586, 0.294], [0.0, 3.586, 0.294], [1.553, 0.897, 2.193], [-6.212, 8.966, 2.193], [-4.659, 11.656, 2.193], [-4.659, 6.276, 2.193], [-3.106, 8.966, 2.193], [-3.106, 3.586, 2.193], [-1.553, 6.276, 2.193], [3.106, 3.586, 2.193], [0.0, 3.586, 2.193], [-6.212, 10.759, 2.781], [-4.659, 8.069, 2.781], [-3.106, 10.759, 2.781], [-3.106, 5.38, 2.781], [-1.553, 8.069, 2.781], [-1.553, 2.69, 2.781], [0.0, 5.38, 2.781], [0.0, 0.0, 2.781], [1.553, 2.69, 2.781], [-6.208, 10.754, 4.673], [-4.659, 8.07, 4.676], [-3.105, 10.759, 4.668], [-3.105, 5.378, 4.676], [-1.55, 8.07, 4.677], [-1.555, 2.694, 4.673], [0.001, 5.381, 4.668], [0.002, -0.002, 4.675], [1.552, 2.692, 4.675], [1.56, 0.894, 5.266], [-6.217, 8.959, 5.291], [-4.654, 11.646, 5.283], [-4.655, 6.278, 5.283], [-3.107, 8.97, 5.281], [-3.114, 3.585, 5.292], [-1.55, 6.273, 5.281], [3.107, 3.593, 5.266], [-0.006, 3.595, 5.283], [-7.754, 11.649, 7.146], [3.105, 3.6, 7.147], [-1.547, 6.267, 7.162], [-3.112, 8.976, 7.162], [-4.647, 6.284, 7.169], [-0.009, 3.597, 7.171], [-4.654, 11.643, 7.171], [-6.219, 8.959, 7.183], [1.543, 6.274, 7.184], [-4.659, 13.446, 7.724], [1.55, 2.691, 7.725], [-1.559, 8.066, 7.744], [-3.091, 5.377, 7.78], [-4.654, 8.083, 7.78], [-6.202, 10.746, 7.787], [-1.56, 2.705, 7.788], [-0.011, 5.382, 7.852], [-3.108, 10.749, 7.851], [-1.512, 8.092, 9.598], [0.004, 0.045, 9.59], [1.596, 2.668, 9.591], [-3.103, 5.408, 9.663], [-4.631, 8.056, 9.664], [-6.226, 10.76, 9.679], [-1.557, 2.674, 9.681], [-0.028, 5.377, 9.76], [-3.121, 10.734, 9.759], [-4.654, 6.277, 10.121], [3.104, 3.578, 10.147], [1.546, 0.896, 10.148], [-4.695, 11.717, 10.291], [0.037, 3.521, 10.293], [-3.112, 3.616, 10.313], [-6.189, 8.943, 10.313], [-3.073, 8.889, 10.371], [-1.603, 6.341, 10.374], [-2.433, 7.556, 12.22], [-4.702, 6.257, 12.261], [-7.563, 11.264, 12.26], [2.865, 3.958, 12.262], [0.321, 2.969, 12.286], [-5.033, 12.234, 12.287], [-3.195, 3.727, 12.357], [-6.13, 8.807, 12.356], [-0.986, 5.297, 12.393], [-3.672, 9.942, 12.394], [-7.944, 9.238, 14.326], [0.928, 4.634, 14.328], [-1.865, 9.462, 14.335], [-1.408, 3.288, 14.337], [-0.498, 7.096, 14.333], [-5.618, 10.577, 14.338], [-2.841, 5.733, 14.341], [-4.218, 8.115, 14.344], [-0.017, 0.88, 14.348], [2.311, 2.226, 14.349], [-6.087, 8.682, 16.348], [-2.358, 7.601, 16.369], [0.44, 2.772, 16.368], [-5.141, 12.438, 16.368], [-3.285, 3.832, 16.347], [-7.485, 11.113, 16.364], [-3.743, 10.014, 16.366], [-0.961, 5.196, 16.366], [2.781, 4.094, 16.363], [-4.69, 6.254, 16.364], [-7.939, 9.213, 18.389], [-4.22, 8.14, 18.388], [-1.422, 3.302, 18.386], [2.308, 2.223, 18.391], [-0.488, 7.062, 18.39], [-5.612, 10.557, 18.387], [-1.888, 9.486, 18.391], [0.908, 4.648, 18.389], [-0.022, 0.878, 18.392], [-2.82, 5.716, 18.389], [-7.477, 11.096, 20.409], [-3.751, 10.019, 20.412], [-0.958, 5.182, 20.411], [2.77, 4.106, 20.408], [-4.684, 6.256, 20.412], [0.441, 2.76, 20.409], [-5.15, 12.44, 20.409], [-2.359, 7.598, 20.411], [-3.285, 3.838, 20.416], [-6.078, 8.675, 20.418], [-0.024, 0.875, 22.437], [-5.611, 10.558, 22.444], [-2.819, 5.724, 22.451], [0.909, 4.637, 22.436], [-1.886, 9.475, 22.443], [2.308, 2.217, 22.44], [-7.946, 9.214, 22.438], [-0.494, 7.064, 22.442], [-1.421, 3.298, 22.441], [-4.21, 8.133, 22.454]]}, "structure_relaxed_in_r2scan": {"lattice_angstrom": [[4.659, 2.69, 0.0], [-9.318, 10.759, 0.0], [-0.048, 3.472, 38.899]], "species": ["Nb", "Nb", "Nb", "Nb", "Nb", "Pd", "Pd", "Pd", "Pd", "Pd", "Pd", "Pd", "Pd", "Pd", "Pd", "Pd", "Pd", "Pd", "Pd", "Pd", "Al", "Al", "Al", "Al", "Al", "Al", "Al", "Al", "Al", "N", "N", "N", "N", "N", "N", "N", "N", "N", "Al", "Al", "Al", "Al", "Al", "Al", "Al", "Al", "Al", "N", "N", "N", "N", "N", "N", "N", "N", "N", "Al", "Al", "Al", "Al", "Al", "Al", "Al", "Al", "Al", "N", "N", "N", "N", "N", "N", "N", "N", "N", "Al", "Al", "Al", "Al", "Al", "Al", "Al", "Al", "Al", "N", "N", "N", "N", "N", "N", "N", "N", "N", "Al", "Al", "Al", "Al", "Al", "Al", "Al", "Al", "Al", "N", "N", "N", "N", "N", "N", "N", "N", "N", "Al", "Al", "Al", "Al", "Al", "Al", "Al", "Al", "Al", "N", "N", "N", "N", "N", "N", "N", "N", "N", "Al", "Al", "Al", "Al", "Al", "Al", "Al", "Al", "Al", "N", "N", "N", "N", "N", "N", "N", "N", "N", "Al", "Al", "Al", "Al", "Al", "Al", "Al", "Al", "Al", "N", "N", "N", "N", "N", "N", "N", "N", "N", "Al", "Al", "Al", "Al", "Al", "Al", "Al", "Al", "Al", "N", "N", "N", "N", "N", "N", "N", "N", "N", "Nb", "Pd", "Pd", "Pd", "Nb", "Nb", "Nb", "Nb", "Pd", "Pd", "Pd", "Pd", "Pd", "Pd", "Pd", "Pd", "Pd", "Pd", "Pd", "Pd", "Pd", "Pd", "Pd", "Pd", "Pd", "Nb", "Nb", "Nb", "Nb", "Nb", "Pd", "Pd", "Pd", "Pd", "Pd", "Pd", "Pd", "Pd", "Pd", "Pd", "Pd", "Pd", "Pd", "Pd", "Pd", "Nb", "Nb", "Nb", "Nb", "Nb", "Pd", "Pd", "Pd", "Pd", "Pd", "Pd", "Pd", "Pd", "Pd", "Pd"], "cartesian_positions_angstrom": [[-0.004, 5.463, -14.5], [-2.785, 10.302, -14.501], [-6.518, 11.393, -14.499], [-0.912, 1.704, -14.458], [-3.709, 6.553, -14.448], [-1.397, 7.886, -14.516], [1.4, 3.04, -14.517], [-4.186, 12.736, -14.5], [-5.11, 8.965, -14.488], [-2.317, 4.128, -14.455], [3.23, 2.473, -12.549], [-5.626, 7.064, -12.549], [0.448, 7.361, -12.552], [1.884, 4.906, -12.56], [0.883, 1.163, -12.529], [-6.932, 9.564, -12.56], [-3.274, 8.38, -12.518], [-4.574, 10.868, -12.546], [-1.868, 6.029, -12.499], [-0.433, 3.578, -12.502], [-1.53, 8.074, -10.36], [1.564, 2.706, -10.35], [0.024, 5.397, -10.338], [-3.092, 10.762, -10.314], [-4.665, 13.448, -10.3], [-6.209, 10.762, -10.302], [-4.664, 8.062, -10.284], [-3.117, 5.373, -10.265], [-1.565, 2.686, -10.27], [-3.093, 8.968, -9.683], [-1.54, 6.283, -9.685], [1.557, 0.905, -9.68], [0.01, 3.595, -9.687], [3.104, 3.587, -9.648], [-4.66, 6.274, -9.641], [-4.652, 11.66, -9.669], [-6.204, 8.968, -9.658], [1.558, 6.28, -9.637], [-3.102, 8.962, -7.773], [-1.55, 6.279, -7.773], [1.549, 0.902, -7.772], [0.002, 3.589, -7.773], [3.102, 3.581, -7.757], [-4.665, 6.275, -7.753], [-4.658, 11.653, -7.766], [-6.214, 8.968, -7.761], [1.551, 6.275, -7.75], [-4.658, 8.073, -7.171], [-3.103, 5.383, -7.17], [-1.548, 2.689, -7.171], [0.002, -0.003, -7.172], [-1.556, 8.066, -7.166], [1.548, 2.69, -7.168], [-6.215, 10.763, -7.174], [-3.106, 10.755, -7.173], [-0.004, 5.378, -7.169], [-6.214, 10.761, -5.274], [-4.659, 8.071, -5.273], [-3.107, 10.757, -5.274], [-3.104, 5.381, -5.273], [-1.555, 8.068, -5.271], [-1.551, 2.69, -5.273], [-0.003, 5.378, -5.272], [0.001, -0.001, -5.274], [1.55, 2.689, -5.272], [1.552, 0.896, -4.678], [-6.213, 8.967, -4.68], [-4.659, 11.654, -4.679], [-4.659, 6.276, -4.679], [-3.107, 8.966, -4.676], [-3.107, 3.586, -4.68], [-1.553, 6.276, -4.675], [3.106, 3.586, -4.68], [-0.001, 3.587, -4.676], [1.553, 0.897, -2.781], [-6.212, 8.966, -2.781], [-4.659, 11.656, -2.781], [-4.659, 6.276, -2.781], [-3.106, 8.966, -2.781], [-3.106, 3.586, -2.781], [-1.553, 6.276, -2.781], [3.106, 3.586, -2.781], [0.0, 3.586, -2.781], [-6.212, 10.759, -2.193], [-4.659, 8.069, -2.193], [-3.106, 10.759, -2.193], [-3.106, 5.38, -2.193], [-1.553, 8.069, -2.193], [-1.553, 2.69, -2.193], [0.0, 5.38, -2.193], [0.0, 0.0, -2.193], [1.553, 2.69, -2.193], [-6.212, 10.759, -0.294], [-4.659, 8.069, -0.294], [-3.106, 10.759, -0.294], [-3.106, 5.38, -0.294], [-1.553, 8.069, -0.294], [-1.553, 2.69, -0.294], [0.0, 5.38, -0.294], [0.0, 0.0, -0.294], [1.553, 2.69, -0.294], [1.553, 0.897, 0.294], [-6.212, 8.966, 0.294], [-4.659, 11.656, 0.294], [-4.659, 6.276, 0.294], [-3.106, 8.966, 0.294], [-3.106, 3.586, 0.294], [-1.553, 6.276, 0.294], [3.106, 3.586, 0.294], [0.0, 3.586, 0.294], [1.553, 0.897, 2.193], [-6.212, 8.966, 2.193], [-4.659, 11.656, 2.193], [-4.659, 6.276, 2.193], [-3.106, 8.966, 2.193], [-3.106, 3.586, 2.193], [-1.553, 6.276, 2.193], [3.106, 3.586, 2.193], [0.0, 3.586, 2.193], [-6.212, 10.759, 2.781], [-4.659, 8.069, 2.781], [-3.106, 10.759, 2.781], [-3.106, 5.38, 2.781], [-1.553, 8.069, 2.781], [-1.553, 2.69, 2.781], [0.0, 5.38, 2.781], [0.0, 0.0, 2.781], [1.553, 2.69, 2.781], [-6.208, 10.754, 4.676], [-4.658, 8.07, 4.682], [-3.104, 10.759, 4.672], [-3.105, 5.379, 4.682], [-1.55, 8.071, 4.684], [-1.555, 2.695, 4.677], [0.001, 5.381, 4.672], [0.003, -0.001, 4.681], [1.554, 2.693, 4.681], [1.562, 0.894, 5.259], [-6.215, 8.96, 5.281], [-4.654, 11.648, 5.271], [-4.654, 6.279, 5.277], [-3.105, 8.971, 5.274], [-3.113, 3.586, 5.281], [-1.548, 6.274, 5.274], [3.109, 3.595, 5.259], [-0.004, 3.595, 5.271], [-7.75, 11.647, 7.154], [3.105, 3.602, 7.153], [-1.544, 6.267, 7.171], [-3.109, 8.978, 7.17], [-4.647, 6.282, 7.177], [-0.006, 3.597, 7.169], [-4.652, 11.645, 7.169], [-6.214, 8.961, 7.182], [1.547, 6.277, 7.182], [-4.66, 13.446, 7.704], [1.55, 2.69, 7.705], [-1.557, 8.066, 7.734], [-3.092, 5.378, 7.764], [-4.653, 8.081, 7.764], [-6.196, 10.746, 7.769], [-1.556, 2.709, 7.768], [0.0, 5.38, 7.824], [-3.105, 10.759, 7.824], [-1.516, 8.09, 9.609], [-0.003, 0.046, 9.585], [1.591, 2.663, 9.586], [-3.099, 5.412, 9.666], [-4.627, 8.059, 9.665], [-6.217, 10.757, 9.68], [-1.558, 2.685, 9.678], [-0.018, 5.368, 9.75], [-3.123, 10.749, 9.75], [-4.651, 6.28, 10.114], [3.096, 3.589, 10.108], [1.551, 0.885, 10.109], [-4.702, 11.73, 10.275], [0.041, 3.51, 10.275], [-3.111, 3.622, 10.298], [-6.182, 8.943, 10.298], [-3.076, 8.914, 10.313], [-1.583, 6.328, 10.314], [-2.411, 7.571, 12.279], [-4.718, 6.238, 12.237], [-7.592, 11.276, 12.219], [2.858, 3.919, 12.218], [0.303, 2.941, 12.298], [-5.052, 12.245, 12.3], [-3.235, 3.749, 12.35], [-6.136, 8.77, 12.349], [-1.013, 5.29, 12.33], [-3.687, 9.925, 12.329], [-7.957, 9.224, 14.282], [0.903, 4.631, 14.279], [-1.89, 9.458, 14.314], [-1.435, 3.286, 14.289], [-0.518, 7.079, 14.316], [-5.632, 10.561, 14.287], [-2.853, 5.726, 14.319], [-4.231, 8.114, 14.318], [-0.04, 0.871, 14.323], [2.289, 2.217, 14.325], [-6.103, 8.678, 16.327], [-2.373, 7.595, 16.335], [0.419, 2.768, 16.331], [-5.153, 12.427, 16.33], [-3.299, 3.82, 16.327], [-7.501, 11.111, 16.343], [-3.761, 10.01, 16.36], [-0.976, 5.182, 16.359], [2.764, 4.081, 16.343], [-4.705, 6.248, 16.349], [-7.957, 9.21, 18.358], [-4.234, 8.134, 18.358], [-1.437, 3.294, 18.356], [2.292, 2.217, 18.354], [-0.507, 7.057, 18.357], [-5.628, 10.554, 18.355], [-1.904, 9.478, 18.358], [0.893, 4.638, 18.358], [-0.038, 0.872, 18.353], [-2.837, 5.712, 18.356], [-7.492, 11.093, 20.383], [-3.764, 10.015, 20.383], [-0.973, 5.178, 20.382], [2.759, 4.099, 20.381], [-4.7, 6.25, 20.388], [0.429, 2.752, 20.37], [-5.164, 12.438, 20.37], [-2.372, 7.594, 20.378], [-3.3, 3.835, 20.375], [-6.091, 8.671, 20.377], [-0.04, 0.873, 22.387], [-5.623, 10.554, 22.386], [-2.835, 5.718, 22.396], [0.897, 4.636, 22.381], [-1.904, 9.476, 22.394], [2.294, 2.213, 22.388], [-7.958, 9.212, 22.386], [-0.508, 7.057, 22.394], [-1.434, 3.299, 22.382], [-4.228, 8.133, 22.397]]}}], "run_times": ["structure search with the learned potential PET-MAD, 3 runs (137 to 242 atoms): 883 to 1,480 s each on 16 vCPUs (AMD EPYC).", "r²SCAN relaxation in our DFT code (242 atoms): 791 s on 16 vCPUs (Intel Xeon).", "r²SCAN single point in our DFT code (242 atoms): 2,606 s on 16 vCPUs (Intel Xeon)."]}